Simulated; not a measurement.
{"formula": "C28H16Cu2FeN12", "space_group": "P-1", "property": "point defect", "of": {"defect": "S on N's site", "site": ["N", "2i", 0.1988, 0.7872, 0.0223]}, "method": {"name": "r²SCAN+rVV10 supercell at one k-point, searched from several starting structures in PBEsol, relaxed in VASP, given its energies by single points in our DFT code, corrected for its size, and set against HSE06's band edges", "program": "VASP 6.6.1 for the supercells' structures, with our DFT code for their energies, our DFT code for the band edges and the permittivity, and pydefect 0.10.1 for the correction", "known_error": "Twenty donors' levels were 0.15 eV from measured ones on average, but the seven deeper than 0.1 eV were 0.4 off and the worst 1.4; formation energies were 0.5 eV off for Schottky and Frenkel pairs, nearly all in halides, and a like calculation of neutral oxygen vacancies was 0.8 eV off. All those tests but the oxygen vacancies' had VASP's energies for the supercells, and not our DFT code's. The cells weren't relaxed again in our DFT code, which would usually change the energies only slightly. A capture's relaxation and emission peak are more sensitive to that."}, "notes": ["The remaining notes are on the crystal's structure and ground state.", "The gap in r²SCAN+rVV10 is typically 20 to 30% too narrow, by our tests."], "caution": "Some of these results are doubtful; see the notes after them.", "values": {"host_band_gap_eV": 2.72, "stable_charges": [1, 0, -1], "transition_levels": [{"charges": "+1/0", "above_valence_band_eV": 0.97, "below_conduction_band_eV": 1.75}, {"charges": "0/-1", "above_valence_band_eV": 2.52, "below_conduction_band_eV": 0.2}], "formation_energy_with_fermi_level_at_valence_band_top_eV": {"+1": 2.17, "0": 3.14, "-1": 5.67}, "formation_energy_with_fermi_level_in_mid_gap_eV": 3.14, "growth_for_these_energies": {"chemical_potentials_from_elements_at_0_K_eV": {"S": -0.93, "N": -0.14}, "in_equilibrium_with": ["the phases into which the crystal would decompose, in its place", "elemental C", "elemental Cu", "solid FeN from the Materials Project", "solid NH₃ from the Materials Project", "solid C₃H₆N₆", "solid CuFe₂S₃ from the Materials Project"]}, "unpaired_electrons": {"+1": 0, "0": 1, "-1": 0}, "capture_of_a_carrier": {"charge_before": 1, "captures": "electron", "zero_phonon_line_eV": 1.75, "relaxation_energy_eV": 0.26, "mean_phonon_energy_meV": 44, "huang_rhys_factor": null, "classical_barrier_to_nonradiative_capture_eV": null, "emission_peak_if_radiative_eV": 1.49, "emission_width_at_300_K_eV": 0.3}}, "structure": {"cell": {"a": 6.69, "b": 7.605, "c": 13.37, "alpha": 75.41, "beta": 84.65, "gamma": 80.38}, "sites": [["Fe", "1a", 0, 0, 0], ["Cu", "2i", 0.4348, 0.398, 0.082], ["C", "2i", 0.0087, 0.8386, 0.2177], ["C", "2i", 0.0361, 0.6034, 0.7638], ["C", "2i", 0.0604, 0.2433, 0.6825], ["C", "2i", 0.0617, 0.7098, 0.6646], ["C", "2i", 0.0892, 0.6588, 0.3881], ["C", "2i", 0.1902, 0.5702, 0.8314], ["C", "2i", 0.2449, 0.7796, 0.6368], ["C", "2i", 0.2688, 0.242, 0.6592], ["C", "2i", 0.2742, 0.8943, 0.5364], ["C", "2i", 0.275, 0.2205, 0.0748], ["C", "2i", 0.3149, 0.651, 0.0364], ["C", "2i", 0.3172, 0.0879, 0.8375], ["C", "2i", 0.3939, 0.7401, 0.7091], ["C", "2i", 0.3969, 0.1599, 0.7389], ["N", "2i", 0.1166, 0.0879, 0.8591], ["N", "2i", 0.1721, 0.1294, 0.0511], ["N", "2i", 0.1988, 0.7872, 0.0223], ["N", "2i", 0.2175, 0.5731, 0.4399], ["N", "2i", 0.2918, 0.9892, 0.4547], ["N", "2i", 0.3662, 0.6381, 0.8052], ["H", "2i", 0.0557, 0.259, 0.3902], ["H", "2i", 0.1034, 0.4526, 0.2094], ["H", "2i", 0.1686, 0.8395, 0.1974], ["H", "2i", 0.1736, 0.4882, 0.9099], ["H", "2i", 0.3256, 0.3065, 0.5825], ["H", "2i", 0.4137, 0.0283, 0.9017], ["H", "2i", 0.4405, 0.8478, 0.2754], ["H", "2i", 0.4641, 0.2055, 0.3108]], "relaxed_in": "r²SCAN+rVV10", "starting_structure": "a measured one from the Crystallography Open Database"}, "ground_state": {"method": "r²SCAN+rVV10", "program": "our DFT code", "energy_above_hull_meV_per_atom": 283, "magnetic_order": "none"}, "notes_on_the_results": {"notes": ["Charges from +1 to −1 were calculated, in a supercell of 118 atoms whose images lie 9.3 Å apart. There, at one mean-value k-point, away from Γ, VASP relaxed twelve defect structures with PBEsol, and then, with r²SCAN+rVV10, the best at each charge that the defect held. A relaxation stops, often at its first step in the second functional, once it is predicted to gain under 4 meV more in the first or 8 meV in the second, and that gain is counted. One that runs out of steps may have up to 50 meV left. The size correction (after Kumagai and Oba) uses a static permittivity of 3.6 to 4.7 by axis. Of the two sites on which it settled, it is on the one that is lowest at a charge of +1, by 0.01 eV in PBEsol. Its other charges were started only there, and on another site its levels may differ. Of the six sites that N has, only three were calculated.", "Aligned by the mean electrostatic potential, HSE06's valence-band top lies 0.83 eV below r²SCAN+rVV10's, and its conduction-band bottom 0.39 eV above r²SCAN+rVV10's, whose gap is 1.50 eV with the supercell's settings. Unless it is said below, a deep level stays put while those edges move, so its depth changes by that edge's shift.", "The formation energies and levels are from single points in our DFT code with r²SCAN+rVV10, at the same k-point, on the structures that VASP relaxed: the perfect cell's and the defect's at charges of +1, 0 and −1. The elements' energies are our DFT code's too, as the chemical potentials are. The structures, the spins, the orbitals that decide which states count and the relaxation that follows a capture are VASP's. So are r²SCAN's own gap and band edges above.", "At a charge of +1, it has 1 C at 1.57 Å, where N had 1 C at 1.17 Å, and lies 0.6 Å off the site. At a charge of 0, with one unpaired electron and 58% of the atoms' spin on one C and one Fe, it has 1 C at 1.58 Å, where N had 1 C at 1.17 Å, and lies 0.8 Å off the site, and one H atom has moved 0.8 Å away from the defect's site. At a charge of −1, it has 1 C at 1.59 Å, where N had 1 C at 1.17 Å, and lies 0.7 Å off the site, and one H atom has moved 0.8 Å away from the defect's site.", "By these energies the crystal can't form from H₂ and N₂ at 1000 K and 1 bar (−0.71 eV for H and −1.03 eV for N), so, of the growths that its competing phases allow, the one that needs the least of those gases is taken, whether or not it is the best. These energies put the crystal 283 meV per atom above its competing phases of other formulas, so it is taken as level with them, which narrows the chemical potentials' range or fixes them.", "At a charge of +1 the defect can capture an electron from the conduction-band bottom, which frees 1.75 eV. The atoms then move, by 4.1 amu^½ Å in mass-weighted distance, and give 0.26 eV to phonons, so the emission peaks at 1.49 eV. Of that relaxation, 0.07 eV is the correction for the cell's size, mostly for the ions' polarisation beyond it. The motion and its forces are only those within the cell. By the forces that set off that motion, the phonons' mean energy is 44 meV. That makes the band 0.25 eV wide at half its height in the cold, and 0.30 eV at 300 K. The classical barrier to capture and the Huang–Rhys factor are too sensitive to the small forces that were left on the initial structure to be given. Any error in HSE06's gap passes into these energies. Stiff modes rule the phonons' mean energy, and far softer ones the atoms' motion, so a Huang–Rhys factor made from that energy couldn't be trusted. In our tests in GaN, this method's emission peaks were 0.15 to 0.9 eV too low.", "It didn't settle on every site, so a lower one may have been missed.", "No growth is in equilibrium with so unstable a crystal. Its own atoms' chemical potentials are on average 0.28 eV higher than those that are used, and one element's may be many times that, which would shift the formation energies, but not the levels. The supercell's shape and volume were held, and the strain around this S reaches its images, so the formation energies may be too high or too low.", "The level (0/−1) lies inside r²SCAN's own conduction band, and would leave the gap if it moved with that edge to HSE06's. Only the nearest neighbours are listed, so longer bonds may be left out. HSE06 may make the gap of a non-magnetic compound of Fe far too wide, as it does pyrite's by over 1 eV, so levels may lie nearer one edge or both than is given. The edges' error also passes into the formation energies of charged states, and of those with a shallow or localised carrier.", "The remaining notes are on the crystal's structure and ground state.", "Its volume ends 6% smaller than in the measured structure from which it began. The calculation leaves out thermal and zero-point expansion."]}, "run_times": {"this_property": ["Our DFT code, r²SCAN single point, 2 runs (59 atoms): 10 s (18 k-points) and 24 s (80 k-points) on 16 vCPUs (AMD EPYC).", "Our DFT code, r²SCAN single point with band energies, 4 runs (59 atoms): from 16 s (18 k-points, bands at 15 k-points) to 33 s (18 k-points, bands at 88 k-points) on 16 vCPUs (AMD EPYC), summing to 95 s.", "Our DFT code, HSE06 single point with band energies (59 atoms, 18 k-points, bands at 6 k-points): 7.2 min on 32 vCPUs (AMD EPYC).", "Our DFT code, r²SCAN DFPT Γ-point phonons, permittivity and Born charges with their ground state (59 atoms, 40 k-points, further k-points of its own for the field's response): 7.5 min on 16 vCPUs (Intel Xeon).", "pydefect, finite-size charge corrections, 11 runs: 2 to 4 s each on 4 vCPUs (AMD EPYC), summing to 33 s.", "Our DFT code, r²SCAN+rVV10 single point, 4 runs (118 atoms, 1 k-point): from 28 s to 2.8 min (spin-polarised) on 4 vCPUs (Intel Xeon), summing to 5.0 min.", "Our DFT code, r²SCAN+rVV10 single point with band energies (59 atoms, 32 k-points, bands at 4 k-points): 1.9 min on 4 vCPUs (Intel Xeon).", "Its runs, timed or not, include those on the perfect crystal, and any on an element, but not those behind its hull of competing phases."]}}